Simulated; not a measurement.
{"formula": "Ca4PdSn", "space_group": "C2/c", "property": "electric field gradients and quadrupole couplings", "method": {"name": "r²SCAN", "program": "our DFT code", "known_error": "These runs use our DFT code's usual PAW data, as the ground state did."}, "notes": ["The gradients are for atoms at rest. Vzz is the tensor's principal value of largest size. A coupling is the size of eQVzz/h, for the isotope's tabulated quadrupole moment Q (Stone, IAEA, INDC(NDS)-0833, 2021). A site's number counts its element's sites in the structure's order.", "Spin–orbit coupling is left out, which can move the gradients at and beside Sn. In our tests it moved some heavy elements' by next to nothing, and Bi's in Bi₂Se₃ by over half.", "The gradients are those of the magnetic state, whose order, uneven filling of the orbitals or slight distortion can give a site a gradient or an asymmetry that the structure's symmetry forbids. Where it makes a site's atoms differ, the largest is given. An NQR line leaves out the hyperfine field of that order, which would split it."], "caution": "Some of these results are doubtful; see the notes after them.", "values": {"sites": {"Ca1": {"Vzz_1e21_V_per_m2": 2.34, "asymmetry": 0.95, "Vzz_axis": "at 80° to its shortest bond (to Pd)", "isotope": "43Ca", "quadrupole_coupling_size_MHz": 2.3, "highest_NQR_line_MHz": 0.446}, "Ca2": {"Vzz_1e21_V_per_m2": 2.32, "asymmetry": 0.93, "Vzz_axis": "at 85° to its shortest bond (to Pd)", "isotope": "43Ca", "quadrupole_coupling_size_MHz": 2.29, "highest_NQR_line_MHz": 0.444}, "Pd": {"Vzz_1e21_V_per_m2": -9.35, "asymmetry": 0.79, "isotope": "105Pd", "quadrupole_coupling_size_MHz": 149, "highest_NQR_line_MHz": 40.8}, "Sn": {"Vzz_1e21_V_per_m2": 14.5, "asymmetry": 0.01}}}, "structure": {"cell": {"a": 9.366, "b": 14.22, "c": 6.217, "beta": 116.79}, "sites": [["Ca", "8f", 0.1194, 0.1736, 0.077], ["Ca", "8f", 0.2078, 0.4368, 0.3106], ["Pd", "4e", 0, 0.0021, 0.25], ["Sn", "4e", 0, 0.6337, 0.25]], "relaxed_in": "r²SCAN", "starting_structure": "a calculated one from the Alexandria database"}, "ground_state": {"method": "r²SCAN", "program": "our DFT code", "energy_above_hull_meV_per_atom": 78, "magnetic_order": "ferromagnetic", "kind_of_order_is_decided_in_this_method": false}, "notes_on_the_results": {"notes": ["The gradient at Pd is what is left of large parts that cancel. In our repeats of gradients over 0.3 × 10²¹ V/m² that passed our other checks, our DFT code's and VASP's sizes differed by over a quarter at 3 of 36 sites of Pd.", "At Pd and Sn, a coarser mesh of k-points may change the gradient by up to a quarter, or by 0.04 × 10²¹ V/m² where it is small.", "Where the asymmetry is near 1, Vzz's sign and axis say little.", "The remaining notes are on the crystal's structure and ground state.", "The magnetic order is undecided, since a rougher run with opposed spins, which are slight within the atomic spheres, ended near or below parallel spins and wasn't followed up. DFT often gives a metal weak moments that the real one lacks, so this one's may not be real."]}, "run_times": {"this_property": ["Our DFT code, r²SCAN single point with electric field gradients (12 atoms, 528 k-points, spin-polarised): 2.7 min on 16 vCPUs (Intel Xeon).", "Our DFT code, r²SCAN single point with electric field gradients on a coarser k-mesh as a check (12 atoms, 288 k-points, spin-polarised): 2.1 min on 16 vCPUs (Intel Xeon).", "Together these used 78 vCPU-minutes."]}}